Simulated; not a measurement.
{"formula": "K3Ba2UTe6", "space_group": "C2/m", "property": "relaxed structure and formation energy", "method": {"name": "r²SCAN+rVV10", "program": "dft", "known_error": "On compounds of Pa to Cm in our tests, with or without rVV10, it missed over 50 measured formation enthalpies by 0.07 to 0.08 eV per atom and 147 volumes by 2.2% on average. Its competing phases and elements may have used any of our builds. Put on one zero, their energies agreed within 0.13 meV per atom in nine of ten, but about one magnetic run in fifty ended in another state."}, "notes": ["A learned potential took the relaxation's first steps, and DFT finished it. No distortion of lower symmetry was looked for, except any that an order of spins or orbitals brings, so the crystal may be unstable against one.", "The values with spin–orbit coupling rest on a further run, with no atom moved and the spins started along c. All the others leave it out. With Pa to Cm we haven't tested the coupling's effect on the formation energy against measurement, and it can differ much between functionals and between programs.", "The hull is built from a list of measured and predicted phases of these elements, in the same method. Most of those were relaxed by a learned potential and then loosely by DFT, which in a few left the potential's cell as it was.", "In our tests the cohesive energies of Th to Cm missed by up to 1 eV per atom.", "A label such as K1 counts that element's sites, in the structure's order.", "The formation energy is relative to bcc K, bcc Ba, α-U and trigonal Te.", "Our list of phases has no other structure of this formula, so none was compared.", "A partly filled 5f shell has several states in r²SCAN, and a calculation can end in one that is up to 0.1 eV per atom above the lowest, with another gap and another ranking of the magnetic orders.", "The moments on uranium are the spins alone, without the orbital moment, which opposes the spin and is usually as large or larger. The real moments on uranium, and their order, may be quite different, or they may vanish.", "Uranium has no stable isotope, so this crystal is radioactive.", "Its gap is called direct or indirect in the zone of the magnetic cell, which is twice as large as the crystal's primitive cell and folds its bands.", "With moments on an open 5f shell, the gap in r²SCAN+rVV10 was typically one to two thirds of HSE06's in our tests, both without spin–orbit coupling, which may narrow them.", "r²SCAN+rVV10 can choose the wrong magnetic order, or give one to a crystal that really has none."], "values": {"formation_energy_eV_per_atom": -1.474, "energy_above_hull_meV_per_atom": 13, "cohesive_energy_eV_per_atom": 3.83, "band_gap_eV": 0.94, "gap_is_direct": false, "least_direct_gap_eV": 0.95, "density_g_per_cm3": 4.8, "volume_Å3_per_atom": 40.22, "magnetic_order": "antiferromagnetic", "kind_of_order_is_decided_in_this_method": true, "net_moment_μB_per_formula_unit": 0.0, "formation_energy_with_spin_orbit_eV_per_atom": -1.483, "band_gap_with_spin_orbit_eV": 0.9, "dimensions_of_bonding": 3, "is_polar": false, "nearest_neighbours_Å": {"U–Te": 3.02, "Ba–Te": 3.45, "K–Te": 3.45}, "neighbours": {"K1": "6 Te (4 at 3.45 and 2 at 3.86 Å) [KTe₆ octahedron, uneven bonds, angles 77 to 103°]", "K2": "6 Te (2 at 3.47, 2 at 3.52 and 2 at 3.71 Å) [KTe₆ octahedron, angles 75 to 98°]", "Ba": "6 Te (4 at 3.45 and 2 at 3.46 Å) [BaTe₆ octahedron, angles 77 to 97°]", "U": "6 Te (2 at 3.02 and 4 at 3.04 Å) [UTe₆ octahedron]", "Te1": "1 U at 3.02 Å, 2 Ba at 3.45 Å and 3 K (2 at 3.52 and 1 at 3.86 Å)", "Te2": "1 U at 3.04 Å, 3 K (1 at 3.45, 1 at 3.47 and 1 at 3.71 Å) and 2 Ba at 3.45 and 3.46 Å"}, "lowest_mixture_of_other_formulas": [{"formula": "K2UTe3", "space_group": "C2/m", "share_of_atoms": 0.5, "formation_energy_eV_per_atom": -1.228, "structure_is_from": "the Materials Project"}, {"formula": "BaTe", "space_group": "Fm-3m", "share_of_atoms": 0.333, "formation_energy_eV_per_atom": -2.114, "structure_is_from": "the Materials Project"}, {"formula": "K2Te2", "space_group": "Pbam", "share_of_atoms": 0.167, "formation_energy_eV_per_atom": -1.014, "structure_is_by_analogy": true}], "energy_above_that_mixture_meV_per_atom": 13}, "structure": {"cell": {"a": 8.375, "b": 14.465, "c": 8.453, "beta": 109.53}, "sites": [["K", "2a", 0, 0, 0], ["K", "4g", 0, 0.3243, 0], ["Ba", "4h", 0, 0.1655, 0.5], ["U", "2d", 0, 0.5, 0.5], ["Te", "4i", 0.2837, 0, 0.7227], ["Te", "8j", 0.2216, 0.3521, 0.7221]], "relaxed_in": "r²SCAN+rVV10", "before_relaxation": {"source": "a calculated one from the Alexandria database", "space_group": "C2/m", "cell": {"a": 8.453, "b": 14.618, "c": 8.631, "beta": 109.43}, "sites": [["K", "2a", 0, 0, 0], ["K", "4g", 0, 0.3273, 0], ["Ba", "4h", 0, 0.1662, 0.5], ["U", "2d", 0, 0.5, 0.5], ["Te", "4i", 0.2832, 0, 0.7163], ["Te", "8j", 0.2197, 0.3534, 0.7185]]}}, "notes_on_the_results": {"notes": ["Through its 6 Te, Ba shares edges with 3 Ba and 3 U. Through its 6 Te, U shares edges with 6 Ba. That count leaves out K.", "The relaxed crystal is itself among the listed phases, one from Alexandria."]}, "run_times": {"relaxation_and_ground_state": ["The learned potential PET-OMat, first guess at the structure, which DFT may not use (12 atoms): 8 s on 4 vCPUs (AMD EPYC).", "r²SCAN+rVV10 single point, 2 runs (12 atoms): 14 s (36 k-points, light settings) and 42 s (3×3×3 k-mesh, spin-polarised) on 4 vCPUs (Intel Xeon).", "r²SCAN+rVV10 single point, 9 runs (spin-polarised): from 6 s (12 atoms, 36 k-points, light settings) to 38 s (12 atoms, 128 k-points) on 16 vCPUs, summing to 3.4 min.", "r²SCAN+rVV10 relaxation, 4 runs (spin-polarised): from 72 s (12 atoms, 84 k-points, 2 steps) to 3.4 min (24 atoms, 48 k-points, 2 steps) on 16 vCPUs, summing to 9.5 min.", "r²SCAN+rVV10 single point with band energies, 4 runs (24 atoms, spin-polarised): from 33 s (12 k-points, bands at 9 k-points) to 4.0 min (48 k-points, bands at 68 k-points) on 16 vCPUs, summing to 7.4 min.", "r²SCAN+rVV10+SOC single point with band energies (24 atoms, 12 k-points, bands at 9 k-points): 48 s on 16 vCPUs (AMD EPYC).", "Together these used 5.7 vCPU-hours."]}}